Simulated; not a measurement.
{"formula": "KTlTeCl6", "space_group": "P-31c", "property": "orbital make-up of the electronic states", "method": {"name": "r²SCAN+rVV10, with Löwdin's projections of the states", "program": "our DFT code", "known_error": "In our tests on 61 crystals, our DFT code and VASP agreed within 0.05 eV on a centre and 1 point on a share nine times in ten, but another choice of orbitals often changes a share by 10 to 60% of itself, and typically moves a centre by 0.1 eV, or by 0.3 for an early metal's d and 0.7 for a metal's p."}, "notes": ["Our DFT code projects the states on free atoms' orbitals, made orthogonal by Löwdin's method, and our own script averages over energy, so counts and shares are approximate.", "A shell's centre is the mean energy of the middle 80% of its filled states, over all its element's atoms, and its marks are the means around their 10% and 90% points. Its count includes its share of the bonds, so a formally empty shell has one too.", "Energies are from the valence-band top, and states are counted down to −17 eV. A shell may have gaps between its marks, so its centre is a mean and needn't be a level. Weight in a distant band can pull a mark far out, and the centre too.", "The shares of the highest filled and the lowest empty state are means over any states that are degenerate with them. Those within 0.3 eV can differ, since a flatter band nearby can outweigh that state.", "The rest of the states lies in shells that aren't named, such as most elements' outer s, or in no orbital, as between the atoms. Most metals' empty p shells aren't projected on, so their neighbours' counts and shares take in part of that weight.", "These states are calculated without spin–orbit coupling, which would split Te 5p and Tl 6p.", "The remaining notes are on the crystal's structure and ground state.", "Without spin–orbit coupling, the gap in r²SCAN+rVV10 of a halide of Tl or Pb is typically about 10% too narrow.", "With spin–orbit coupling a gap in r²SCAN+rVV10 is usually too narrow, so it needn't be nearer the real one than the gap without."], "structure": {"cell": {"a": 7.559, "c": 11.858}, "sites": [["K", "2c", "1/3", "2/3", 0.25], ["Tl", "2b", 0, 0, 0], ["Te", "2d", "2/3", "1/3", 0.25], ["Cl", "12i", 0.0555, 0.3908, 0.6263]], "relaxed_in": "r²SCAN+rVV10", "starting_structure": "a calculated one from the Alexandria database"}, "values": {"filled_shells": {"K 3p": {"electrons_per_atom": 6.0, "centre_eV": -12.34, "lower_mark_eV": -12.4, "upper_mark_eV": -12.3}, "Tl 6s": {"electrons_per_atom": 2.0, "centre_eV": -3.46, "lower_mark_eV": -5.5, "upper_mark_eV": -0.9}, "Tl 6p": {"electrons_per_atom": 0.7, "centre_eV": null, "lower_mark_eV": null, "upper_mark_eV": -1.8}, "Te 5s": {"electrons_per_atom": 2.0, "centre_eV": -10.93, "lower_mark_eV": -16.1, "upper_mark_eV": -0.8}, "Te 5p": {"electrons_per_atom": 2.6, "centre_eV": null, "lower_mark_eV": null, "upper_mark_eV": -4.6}, "Cl 3p": {"electrons_per_atom": 5.5, "centre_eV": -2.38, "lower_mark_eV": -4.6, "upper_mark_eV": -1.3}}, "shares_within_0.3_eV_of_the_valence_band_top_percent": {"Cl 3p": 69, "Tl 6s": 16, "Te 5s": 13, "Tl 6p": 1, "Te 5p": 1, "the rest": 1}, "shares_within_0.3_eV_of_the_conduction_band_bottom_percent": {"Te 5p": 47, "Cl 3p": 30, "Tl 6p": 12, "the rest": 10}, "shares_of_the_highest_filled_state_percent": {"Cl 3p": 68, "Tl 6s": 18, "Te 5s": 13, "the rest": 1}, "shares_of_the_lowest_empty_state_percent": {"Te 5p": 46, "Cl 3p": 26, "Tl 6p": 20, "the rest": 9}}, "ground_state": {"method": "r²SCAN+rVV10", "program": "our DFT code", "energy_above_hull_meV_per_atom": 60, "magnetic_order": "none"}, "notes_on_the_results": {"notes": ["Part of Tl 6p lies far down, among the s bands, which pull its lower mark down to −15.1 eV, and can pull its centre too, which comes out at −5.66 eV, so neither is given as a value.", "Part of Te 5p lies far down, among the s bands, which pull its lower mark down to −15.0 eV, and can pull its centre too, which comes out at −6.18 eV, so neither is given as a value.", "The highest energy at which K 3p holds most of the states is −12.31 eV, and the next band begins 1.25 eV above that."]}, "run_times": {"this_property": ["Our DFT code, r²SCAN+rVV10 single point with density of states (18 atoms, 48 k-points, 405-point k-mesh for the density of states): 35 s on 16 vCPUs (Intel Xeon)."]}}